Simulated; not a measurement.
{"formula": "La3MnInS7", "space_group": "P6_3", "property": "infrared spectrum", "method": {"name": "r²SCAN, from the harmonic vibrations at Γ and the Born charges, with those charges from Berry phases, and with the electronic permittivity in HSE06", "program": "dft", "known_error": "In our tests of r²SCAN on 200 measured infrared and Raman lines of 41 crystals, half of the frequencies were within 1.6% and nine in ten within 7%, soft ones worst, but no intensity was compared with a measurement; none of those tests was on a magnet."}, "notes": ["In our tests HSE06's electronic permittivity was 5% below the measured one in MnO, and 7 to 25% below PBEsol+U's in four oxides.", "By symmetry, the optical modes are 12E2, seen in Raman spectra alone; 11A + 11E1, seen in both Raman and infrared spectra; and 12B, seen in neither.", "Only a few kinds of bond are examined in naming a mode's motion, so it may also stretch others.", "The lines are at their harmonic, transverse frequencies. Stability away from Γ wasn't calculated. Intensities are areas, averaged over directions and for a mole of the formula as it's written. A relative one has the largest as 100, and is null where symmetry forbids the line. Brackets give the direction of the field that is absorbed. Only the main shares of the kinetic energy are given.", "The remaining notes are on the crystal's structure and ground state.", "r²SCAN can choose the wrong magnetic order, or give one to a crystal that really has none."], "caution": "Some of these results are doubtful; see the notes after them.", "values": {"infrared_active_lines": 22, "strongest_line_cm-1": 181, "its_intensity_km_per_mol": 1152, "total_intensity_km_per_mol": 6031, "highest_polar_longitudinal_frequency_cm-1": 371, "lines": [{"frequency_cm-1": 48, "symmetry": "A (∥ c)", "relative_intensity": 0, "raman_active": true, "kinetic_energy": "La 82%, S 15%"}, {"frequency_cm-1": 66, "symmetry": "E2", "relative_intensity": null, "raman_active": true, "kinetic_energy": "In 50%, La 32%, S 15%"}, {"frequency_cm-1": 69, "symmetry": "E1 (⊥ c)", "relative_intensity": 0, "raman_active": true, "kinetic_energy": "La 68%, In 22%"}, {"frequency_cm-1": 74, "symmetry": "E2", "relative_intensity": null, "raman_active": true, "kinetic_energy": "La 74%"}, {"frequency_cm-1": 75, "symmetry": "B", "relative_intensity": null, "raman_active": false, "kinetic_energy": "La 65%, In 24%"}, {"frequency_cm-1": 77, "symmetry": "A (∥ c)", "relative_intensity": 2, "raman_active": true, "kinetic_energy": "Mn 57%, S 26%"}, {"frequency_cm-1": 77, "symmetry": "B", "relative_intensity": null, "raman_active": false, "kinetic_energy": "La 79%"}, {"frequency_cm-1": 81, "symmetry": "E1 (⊥ c)", "relative_intensity": 1, "raman_active": true, "kinetic_energy": "La 57%, In 22%"}, {"frequency_cm-1": 86, "symmetry": "E2", "relative_intensity": null, "raman_active": true, "kinetic_energy": "La 75%"}, {"frequency_cm-1": 94, "symmetry": "E1 (⊥ c)", "relative_intensity": 0, "raman_active": true, "kinetic_energy": "La 48%, In 19%, Mn 19%"}, {"frequency_cm-1": 104, "symmetry": "E2", "relative_intensity": null, "raman_active": true, "kinetic_energy": "La 50%, Mn 27%, S 19%"}, {"frequency_cm-1": 122, "symmetry": "A (∥ c)", "relative_intensity": 6, "raman_active": true, "kinetic_energy": "In 47%, La 34%, S 17%"}, {"frequency_cm-1": 123, "symmetry": "E2", "relative_intensity": null, "raman_active": true, "kinetic_energy": "Mn 48%, La 35%"}, {"frequency_cm-1": 131, "symmetry": "E1 (⊥ c)", "relative_intensity": 14, "raman_active": true, "kinetic_energy": "S 45%, La 36%, Mn 18%"}, {"frequency_cm-1": 132, "symmetry": "B", "relative_intensity": null, "raman_active": false, "kinetic_energy": "La 76%, Mn 18%"}, {"frequency_cm-1": 137, "symmetry": "A (∥ c)", "relative_intensity": 91, "raman_active": true, "kinetic_energy": "S 60%, Mn 31%", "motion": "stretches Mn–S"}, {"frequency_cm-1": 138, "symmetry": "B", "relative_intensity": null, "raman_active": false, "kinetic_energy": "La 46%, In 37%"}, {"frequency_cm-1": 153, "symmetry": "E1 (⊥ c)", "relative_intensity": 73, "raman_active": true, "kinetic_energy": "S 84%"}, {"frequency_cm-1": 162, "symmetry": "A (∥ c)", "relative_intensity": 0, "raman_active": true, "kinetic_energy": "La 54%, S 44%"}, {"frequency_cm-1": 163, "symmetry": "B", "relative_intensity": null, "raman_active": false, "kinetic_energy": "S 79%, Mn 17%"}, {"frequency_cm-1": 173, "symmetry": "B", "relative_intensity": null, "raman_active": false, "kinetic_energy": "Mn 44%, S 28%, La 25%"}, {"frequency_cm-1": 175, "symmetry": "E2", "relative_intensity": null, "raman_active": true, "kinetic_energy": "S 86%"}, {"frequency_cm-1": 175, "symmetry": "A (∥ c)", "relative_intensity": 14, "raman_active": true, "kinetic_energy": "S 54%, La 39%"}, {"frequency_cm-1": 181, "symmetry": "E1 (⊥ c)", "relative_intensity": 100, "raman_active": true, "kinetic_energy": "S 75%, Mn 17%"}, {"frequency_cm-1": 186, "symmetry": "E2", "relative_intensity": null, "raman_active": true, "kinetic_energy": "S 84%"}, {"frequency_cm-1": 203, "symmetry": "E2", "relative_intensity": null, "raman_active": true, "kinetic_energy": "S 97%"}, {"frequency_cm-1": 206, "symmetry": "E1 (⊥ c)", "relative_intensity": 73, "raman_active": true, "kinetic_energy": "S 81%"}, {"frequency_cm-1": 207, "symmetry": "A (∥ c)", "relative_intensity": 32, "raman_active": true, "kinetic_energy": "S 87%"}, {"frequency_cm-1": 211, "symmetry": "A (∥ c)", "relative_intensity": 5, "raman_active": true, "kinetic_energy": "S 90%"}, {"frequency_cm-1": 218, "symmetry": "E2", "relative_intensity": null, "raman_active": true, "kinetic_energy": "S 92%"}, {"frequency_cm-1": 219, "symmetry": "E1 (⊥ c)", "relative_intensity": 2, "raman_active": true, "kinetic_energy": "S 90%"}, {"frequency_cm-1": 226, "symmetry": "B", "relative_intensity": null, "raman_active": false, "kinetic_energy": "S 98%"}, {"frequency_cm-1": 230, "symmetry": "B", "relative_intensity": null, "raman_active": false, "kinetic_energy": "S 93%"}, {"frequency_cm-1": 231, "symmetry": "E2", "relative_intensity": null, "raman_active": true, "kinetic_energy": "S 91%"}, {"frequency_cm-1": 238, "symmetry": "E1 (⊥ c)", "relative_intensity": 68, "raman_active": true, "kinetic_energy": "S 89%"}, {"frequency_cm-1": 243, "symmetry": "B", "relative_intensity": null, "raman_active": false, "kinetic_energy": "S 88%", "motion": "stretches Mn–S"}, {"frequency_cm-1": 259, "symmetry": "B", "relative_intensity": null, "raman_active": false, "kinetic_energy": "S 94%"}, {"frequency_cm-1": 262, "symmetry": "A (∥ c)", "relative_intensity": 3, "raman_active": true, "kinetic_energy": "S 96%", "motion": "stretches Mn–S"}, {"frequency_cm-1": 265, "symmetry": "E2", "relative_intensity": null, "raman_active": true, "kinetic_energy": "S 99%"}, {"frequency_cm-1": 278, "symmetry": "E1 (⊥ c)", "relative_intensity": 2, "raman_active": true, "kinetic_energy": "S 90%"}, {"frequency_cm-1": 311, "symmetry": "E1 (⊥ c)", "relative_intensity": 19, "raman_active": true, "kinetic_energy": "S 86%", "motion": "stretches In–S"}, {"frequency_cm-1": 317, "symmetry": "E2", "relative_intensity": null, "raman_active": true, "kinetic_energy": "S 83%, In 16%", "motion": "stretches In–S"}, {"frequency_cm-1": 320, "symmetry": "A (∥ c)", "relative_intensity": 0, "raman_active": true, "kinetic_energy": "S 98%", "motion": "stretches In–S"}, {"frequency_cm-1": 325, "symmetry": "B", "relative_intensity": null, "raman_active": false, "kinetic_energy": "S 96%", "motion": "stretches In–S"}, {"frequency_cm-1": 357, "symmetry": "A (∥ c)", "relative_intensity": 17, "raman_active": true, "kinetic_energy": "S 86%", "motion": "stretches In–S"}, {"frequency_cm-1": 358, "symmetry": "B", "relative_intensity": null, "raman_active": false, "kinetic_energy": "S 86%", "motion": "stretches In–S"}]}, "structure": {"cell": {"a": 10.237, "c": 6.33}, "sites": [["La", "6c", 0.1473, 0.375, 0], ["Mn", "2a", 0, 0, 0.3006], ["In", "2b", "1/3", "2/3", 0.4268], ["S", "2b", "1/3", "2/3", 0.8064], ["S", "6c", 0.0846, 0.5711, 0.2591], ["S", "6c", 0.095, 0.2321, 0.5672]], "relaxed_in": "r²SCAN", "starting_structure": "a guess, made by putting other elements into another crystal's structure, and relaxing or resizing it with learned potentials"}, "ground_state": {"method": "r²SCAN", "program": "dft", "energy_above_hull_meV_per_atom": 0, "magnetic_order": "antiferromagnetic"}, "notes_on_the_results": {"notes": ["The second strongest line, at 137 cm⁻¹, is 91% as strong as the strongest, so a small error could make them change places.", "The Born charges, as means over directions and each element's atoms, are 4.30 for La, 2.26 for Mn, 2.82 for In and −2.57 for S. A line's dipole needn't follow from the mean Born charges, since their principal values run from 3.46 to 5.38 for La, from 1.90 to 3.00 for Mn and from −3.13 to −1.89 for S.", "The remaining notes are on the crystal's structure and ground state.", "Without a U, the gap in r²SCAN of a compound with moments on an open d shell can be several times too narrow."]}, "run_times": {"this_property": ["r²SCAN finite-difference Γ-point phonons with their ground state (24 atoms, 45 k-points, spin-polarised): 43 min on 16 vCPUs (Intel Xeon).", "r²SCAN single point with Berry-phase polarisation, 25 runs (24 atoms, 45 k-points, spin-polarised): 20 to 93 s each on 16 vCPUs, summing to 19 min.", "HSE06 single point (24 atoms, 12 k-points, spin-polarised): 73 s on 16 vCPUs (Intel Xeon).", "HSE06 DFPT permittivity and Born charges with their ground state (24 atoms, 12 k-points, further k-points of its own for the field's response, spin-polarised): 14 min on 32 vCPUs (Intel Xeon).", "Together these used 24 vCPU-hours."]}}